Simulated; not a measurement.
{"formula": "Y2MgAg5", "space_group": "I4/mmm", "property": "relaxed structure and formation energy", "method": {"name": "r²SCAN", "program": "dft", "known_error": "On alloys and other crystals with few anions or none in our tests, it missed measured formation enthalpies by 0.05 eV per atom and volumes by 1.5% on average. Its competing phases and elements may have used any of our builds. Put on one zero, their energies agreed within 0.13 meV per atom in nine of ten, but about one magnetic run in fifty ended in another state."}, "notes": ["A learned potential took the relaxation's first steps, and DFT finished it. No distortion of lower symmetry was looked for, except any that an order of spins or orbitals brings, so the crystal may be unstable against one.", "The hull is built from a list of measured and predicted phases of these elements, in the same method. Most of those were relaxed by a learned potential and then loosely by DFT, which in a few left the potential's cell as it was.", "In our tests the cohesive energies of 22 transition metals missed by 0.4 eV per atom on average, and a compound carries its elements' errors in proportion.", "The states at the Fermi level are averaged over about 0.1 eV.", "A label such as Ag1 counts that element's sites, in the structure's order.", "The formation energy is relative to hcp Y (ferromagnetic in r²SCAN, unlike the real metal; the moments lower that metal by about 40 meV per Y atom), hcp Mg and fcc Ag.", "Our list of phases has no other structure of this formula, so none was compared."], "structure": {"cell": {"a": 4.983, "c": 13.402}, "sites": [["Y", "4e", 0, 0, 0.2593], ["Mg", "2a", 0, 0, 0], ["Ag", "2b", 0, 0, 0.5], ["Ag", "8g", 0, 0.5, 0.1105]], "relaxed_in": "r²SCAN", "before_relaxation": {"source": "a calculated one from the Alexandria database", "space_group": "I4/mmm", "cell": {"a": 5.021, "c": 13.501}, "sites": [["Y", "4e", 0, 0, 0.2585], ["Mg", "2a", 0, 0, 0], ["Ag", "2b", 0, 0, 0.5], ["Ag", "8g", 0, 0.5, 0.1117]]}}, "values": {"formation_energy_eV_per_atom": -0.205, "energy_above_hull_meV_per_atom": 89, "cohesive_energy_eV_per_atom": 3.24, "band_gap_eV": 0.0, "states_at_fermi_level_per_eV_per_atom": 0.45, "unenhanced_sommerfeld_coefficient_mJ_per_K2_per_mol_of_atoms": 1.06, "density_g_per_cm3": 7.4, "volume_Å3_per_atom": 20.8, "magnetic_order": "none", "dimensions_of_bonding": 3, "is_polar": false, "nearest_neighbours_Å": {"Ag–Ag": 2.9, "Mg–Ag": 2.9, "Y–Ag": 3.04}, "neighbours": {"Y": "9 Ag (4 at 3.04, 4 at 3.19 and 1 at 3.23 Å), 1 Mg at 3.47 Å and 4 Y at 3.53 Å", "Mg": "8 Ag at 2.90 Å and 2 Y at 3.47 Å", "Ag1": "8 Ag at 2.90 Å and 2 Y at 3.23 Å", "Ag2": "2 Mg at 2.90 Å, 3 Ag (2 at 2.90 and 1 at 2.96 Å) and 4 Y (2 at 3.04 and 2 at 3.19 Å)"}, "lowest_mixture_of_other_formulas": [{"formula": "Y4Mg3Ag10", "space_group": "Cmce", "share_of_atoms": 0.708, "formation_energy_eV_per_atom": -0.298, "structure_is_by_analogy": true}, {"formula": "YAg2", "space_group": "I4/mmm", "share_of_atoms": 0.174, "formation_energy_eV_per_atom": -0.315, "structure_is_from": "the Materials Project"}, {"formula": "Y14Ag51", "space_group": "P-6", "share_of_atoms": 0.118, "formation_energy_eV_per_atom": -0.239, "structure_is_from": "the Materials Project"}], "energy_above_that_mixture_meV_per_atom": 89}, "notes_on_the_results": {"notes": ["No lower state came from starting with parallel or opposed spins."]}, "run_times": {"relaxation_and_ground_state": ["The learned potential PET-MAD, first guess at the structure, which DFT may not use (8 atoms): 9 s on 4 vCPUs (AMD EPYC).", "r²SCAN single point, 10 runs: from 7 s (8 atoms, 256 k-points, light settings) to 25 s (8 atoms, 512 k-points) on 4 vCPUs (Intel Xeon), summing to 2.6 min.", "r²SCAN single point, 2 runs (16 atoms, 128 k-points, spin-polarised, light settings): 7 to 19 s each on 16 vCPUs.", "r²SCAN relaxation (8 atoms, 243 k-points, 5 steps): 17 s on 4 vCPUs (Intel Xeon).", "r²SCAN relaxation (8 atoms, 512 k-points, 4 steps): 17 s on 16 vCPUs (Intel Xeon).", "r²SCAN single point with band energies (8 atoms, 256 k-points, bands at 128 k-points): 22 s on 4 vCPUs (Intel Xeon).", "Together these used 25 vCPU-minutes."]}}